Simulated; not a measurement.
{"formula": "RbCuPu2Se4", "space_group": "Cmcm", "property": "Bader charges", "method": {"name": "r²SCAN+rVV10, with Bader's analysis of the density", "program": "our DFT code", "known_error": "In our tests on over 100 crystals, our DFT code's and VASP's mean charges of an element differed by 0.01 e in the median, and by about 0.3 e at most, in perchlorates, where our DFT code's match a calculation with all the electrons."}, "notes": ["Sites are numbered by element in the order of the structure's list, and are given only where an element's atoms differ by 0.05 e or more.", "A Bader charge is not an oxidation state: in a salt it's usually smaller, and in an alloy it also counts how the atoms share the space.", "Our own script averages the atoms' charges, and gives any maximum of the density on a bond between two like atoms of a non-metal or metalloid to those atoms.", "The values leave out spin–orbit coupling.", "The remaining notes are on the crystal's structure and ground state.", "A partly filled 5f shell has several states in r²SCAN, and a calculation can end in one that is up to 0.1 eV per atom above the lowest, with another gap and another ranking of the magnetic orders.", "r²SCAN puts the filled 5f levels of plutonium too high and the empty ones too low, so the real gap may be much wider than r²SCAN's.", "r²SCAN+rVV10 can choose the wrong magnetic order, or give one to a crystal that really has none."], "caution": "The crystal's structure or ground state is in some doubt; see the notes after the results.", "structure": {"cell": {"a": 4.168, "b": 14.552, "c": 14.318}, "sites": [["Rb", "4c", 0, 0.1088, 0.25], ["Cu", "4c", 0, 0.8389, 0.25], ["Pu", "8f", 0, 0.3671, 0.0604], ["Se", "4a", 0, 0, 0], ["Se", "4c", 0, 0.4303, 0.25], ["Se", "8f", 0, 0.2606, 0.613]], "relaxed_in": "r²SCAN+rVV10", "starting_structure": "a calculated one from the Alexandria database"}, "values": {"mean_charges_e": {"Rb": 0.8, "Cu": 0.35, "Pu": 1.71, "Se": -1.14}, "charges_of_unlike_sites_e": {"Se1": -1.26, "Se2": -1.05, "Se3": -1.13}, "mean_basin_volumes_Å3": {"Rb": 26.5, "Cu": 14.7, "Pu": 21.5, "Se": 33.2}}, "ground_state": {"method": "r²SCAN+rVV10", "program": "our DFT code", "energy_above_hull_meV_per_atom": 0, "magnetic_order": "antiferromagnetic"}, "notes_on_the_results": {"notes": ["The remaining notes are on the crystal's structure and ground state.", "The ground state's moments on plutonium are the spins alone, without the orbital moments that spin–orbit coupling brings. The real moments on plutonium, and their order, may be quite different, or they may vanish.", "The ground state's band edges weren't searched for again with spin–orbit coupling, so its gap with that may be too wide."]}, "run_times": {"this_property": ["Our DFT code, r²SCAN+rVV10 single point with Bader charges (32 atoms, 48 k-points, spin-polarised): 4.6 min on 16 vCPUs (Intel Xeon)."]}}